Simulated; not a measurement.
{"material": "amorphous SiO₂/largely crystalline HfO₂ with an oxide layer of 75% B and 25% La", "family": "dipole layers between amorphous silica and largely crystalline hafnia", "design": {"dopant": "B", "codopant": "La", "share": 25}, "added_cations_1e14_per_cm2": {"B": 5.44, "La": 1.81}, "method": "Learned potentials made this structure. NEP89 quenched the two films, and PET-MAD relaxed them, and then, with every mass set to 25 u, melted the middle of the stack at 5000 K, held it at 3200 K for 4.5 ps, cooled it to 1400 K in 9 ps and then to 100 K, and relaxed it. r²SCAN at 500 eV (PAW, Γ point, dipole correction) then relaxed it for up to 12 steps, towards 0.12 eV/Å. Atoms tagged 0 stayed where the potentials put them, and those tagged 2 moved as one body. The undoped stacks' and crystalline oxides' values were calculated beforehand in the DFT code, with the same PAW files. A threshold shift is the vacuum step of a blank, which is the same stack with a layer of HfO₂, less this stack's.", "check_against_measurements": "This method missed its check: for six elements, differences between mean shifts were 0.32 V off, where 0.25 was allowed and predicting no change gives 0.44. That supports a large change's direction, and not its size. The other quantities are unchecked.", "limits": "There is no silicon channel, gate metal or fixed charge, and the layer was put at the interface by hand. The potentials have no explicit long-range electrostatics. PET-MAD's energies favour large dipoles more than r²SCAN's do, so it probably exaggerates differences between layers. The slab's free faces can set its gap. The melt's height is fixed by an assumed volume for each oxide, which the added thickness mostly repeats.", "note": "This is one small glass. Its step scatters from glass to glass by 0.6 to 1.2 V, depending on the layer, so only the mean of many is a prediction. A state's shares are as the DFT code divides it among the atoms, and another division would give other shares.", "zero_of_the_shifts": "The blank only adds HfO₂ to HfO₂, which should shift nothing, yet its vacuum step lies 0.26 ± 0.05 V from that of the stack with no layer, for an unknown cause. So the zero of these shifts is unsure by about that much, and those from the blank were mostly more negative than the measured ones.", "threshold_shift_of_all_cells_V": {"mean": -0.348, "standard_error": 0.078, "cells": 126, "mean_from_the_stack_with_no_layer": -0.085}, "r2SCAN": {"vacuum_step_hafnia_less_silica_eV": 0.183, "slab_gap_eV": 3.679, "highest_filled_state_shares": {"O": 0.94, "Si": 0.0, "Hf": 0.03, "B": 0.01, "La": 0.02}, "lowest_empty_state_shares": {"O": 0.67, "Si": 0.3, "Hf": 0.0, "B": 0.01, "La": 0.01}, "threshold_shift_V": -1.067, "largest_force_left_eV_per_angstrom": 0.95, "dopants": {"B": {"effective_coordination_number": 2.94, "oxygen_bond_angstrom": 1.372, "share_of_its_oxygens_on_Si": 0.24, "share_of_its_oxygens_on_Hf": 0.65}, "La": {"effective_coordination_number": 4.97, "oxygen_bond_angstrom": 2.387, "share_of_its_oxygens_on_Si": 0.17, "share_of_its_oxygens_on_Hf": 0.75}}, "Si_O_Si_bridges": 46, "oxygens_on_one_Si": 4, "O_O_bonds": 0}, "structure_from_the_learned_potentials": {"cell_angstrom": [10.5, 10.5, 29.0], "elements": "O Si O O O O Si O O O Si O O Si O O Si Si Si O O Si O O O Si Si O Si O O O Si O O Si Si O O Si O Si O Si O O O O Si Si O O Si O O Si O O Si O O O O O O O Si O O O Si O O O Hf O O O O O Hf O O Hf O O Hf O O O Hf O O O Hf O O O Hf O Hf O O O O O O O O O O O Hf O O Hf Hf Hf O O Hf O O Hf Hf Hf Hf Hf Hf Hf O O O Hf Hf Hf O O O O O O Hf O O B B O O O La O O O O O B B B B O O La O", "tags": "01001000101100110111010010110011010010011000100000010010000101110110111111221222111211221221211221211122211212222211212222212122211111112111121211111111111111111111", "positions_angstrom": [[7.891, 5.193, 6.516], [9.139, 1.979, 10.81], [6.822, 0.282, 8.245], [1.609, 0.13, 8.196], [2.24, 0.948, 10.238], [0.536, 1.276, 6.074], [8.693, 3.921, 7.18], [8.406, 7.182, 8.217], [3.672, 10.108, 12.05], [0.491, 7.145, 8.109], [8.687, 4.78, 10.252], [7.778, 1.865, 10.003], [2.058, 3.404, 5.566], [9.74, 7.282, 9.156], [9.638, 6.094, 10.279], [7.292, 9.231, 10.176], [4.563, 2.6, 8.454], [2.549, 9.935, 10.837], [1.94, 6.209, 11.847], [7.158, 5.209, 10.464], [5.439, 8.671, 7.949], [10.48, 8.56, 11.596], [3.94, 5.146, 5.427], [1.858, 6.798, 5.836], [2.347, 6.172, 10.265], [4.308, 0.776, 6.126], [5.813, 5.823, 11.127], [1.166, 9.647, 11.673], [6.03, 9.64, 9.099], [7.02, 7.79, 6.043], [6.481, 10.144, 12.415], [5.223, 1.853, 11.974], [7.302, 1.797, 8.512], [10.083, 8.586, 10.008], [4.41, 7.724, 5.681], [0.564, 7.515, 6.513], [7.892, 9.839, 11.607], [9.622, 7.086, 5.885], [4.414, 2.258, 5.377], [4.278, 3.092, 11.474], [5.593, 1.508, 15.905], [1.221, 1.483, 8.998], [6.127, 2.892, 8.552], [3.434, 6.524, 6.163], [4.991, 4.534, 11.685], [3.928, 3.719, 7.5], [5.436, 10.142, 5.768], [4.317, 1.161, 7.717], [8.194, 6.815, 6.636], [3.628, 3.622, 5.911], [8.135, 2.38, 7.228], [3.266, 6.716, 12.676], [0.884, 2.815, 6.495], [3.536, 6.479, 7.773], [10.316, 1.672, 9.748], [1.424, 10.497, 6.574], [8.848, 4.271, 8.74], [2.868, 0.084, 5.838], [5.616, 8.594, 6.332], [9.203, 3.559, 11.252], [0.703, 9.109, 6.255], [9.002, 8.822, 12.268], [2.968, 3.03, 12.377], [5.065, 10.44, 10.097], [10.112, 3.799, 6.406], [3.94, 2.872, 9.909], [3.443, 7.041, 9.392], [1.507, 2.741, 8.011], [4.921, 6.686, 10.052], [8.832, 0.745, 11.832], [5.118, 0.26, 11.711], [2.996, 8.623, 9.832], [1.211, 1.26, 17.791], [0.261, 0.36, 15.344], [9.888, 0.57, 22.094], [8.141, 9.954, 21.807], [9.702, 3.286, 18.959], [6.389, 9.632, 23.618], [8.14, 7.23, 21.615], [8.136, 1.981, 21.607], [9.588, 4.202, 17.087], [4.643, 6.005, 17.966], [1.403, 4.808, 12.418], [4.638, 8.485, 23.196], [9.892, 6.493, 19.849], [9.853, 0.943, 20.054], [1.137, 8.486, 23.199], [1.137, 4.708, 21.809], [1.343, 3.875, 17.058], [4.638, 9.955, 21.804], [8.137, 3.232, 23.193], [5.041, 6.745, 14.313], [8.139, 4.706, 21.807], [1.596, 6.358, 17.799], [2.368, 10.094, 18.163], [2.889, 1.939, 23.563], [2.892, 7.191, 23.572], [10.168, 8.524, 15.467], [6.388, 5.819, 22.098], [2.857, 0.766, 19.935], [1.224, 7.361, 19.495], [6.533, 3.244, 19.524], [4.636, 4.707, 21.808], [6.385, 7.191, 23.566], [6.387, 1.94, 23.561], [2.899, 6.026, 19.987], [1.324, 3.09, 14.04], [4.634, 7.232, 21.612], [3.272, 8.483, 18.966], [4.636, 1.981, 21.607], [9.884, 1.938, 23.566], [1.137, 9.956, 21.806], [2.887, 0.57, 22.092], [1.134, 7.234, 21.617], [0.815, 9.166, 18.992], [8.062, 1.848, 19.502], [8.139, 8.484, 23.198], [2.909, 4.755, 18.234], [2.886, 9.632, 23.619], [1.134, 1.983, 21.609], [4.636, 3.232, 23.193], [9.89, 9.631, 23.622], [9.885, 7.189, 23.575], [7.977, 7.336, 19.433], [9.887, 5.822, 22.101], [0.911, 2.202, 19.487], [1.136, 3.234, 23.195], [6.39, 0.569, 22.091], [2.886, 5.822, 22.1], [8.433, 7.541, 16.07], [6.342, 8.462, 19.447], [9.734, 2.75, 15.838], [6.311, 0.832, 19.977], [6.275, 4.681, 18.174], [4.748, 7.338, 19.506], [4.622, 1.98, 19.419], [6.387, 4.38, 23.621], [6.465, 5.906, 19.936], [3.072, 5.599, 14.772], [2.628, 3.33, 19.588], [6.363, 6.743, 12.343], [9.887, 4.379, 23.623], [1.275, 2.127, 15.772], [2.886, 4.38, 23.623], [7.672, 6.306, 17.66], [3.805, 6.298, 13.904], [1.905, 3.645, 12.977], [4.247, 0.757, 17.758], [9.722, 5.92, 16.012], [0.69, 7.224, 12.195], [1.353, 6.774, 15.591], [4.57, 3.495, 17.949], [8.674, 8.707, 18.024], [1.758, 9.232, 16.311], [3.192, 1.564, 15.809], [7.331, 7.148, 14.503], [4.368, 1.314, 16.439], [6.252, 6.893, 13.711], [8.151, 9.826, 17.408], [0.545, 9.6, 15.712], [7.612, 3.649, 17.023], [8.144, 0.636, 17.828], [7.739, 1.469, 15.556], [7.707, 9.581, 16.128]]}, "structure_after_r2SCAN": {"cell_angstrom": [10.5, 10.5, 29.0], "elements": "O Si O O O O Si O O O Si O O Si O O Si Si Si O O Si O O O Si Si O Si O O O Si O O Si Si O O Si O Si O Si O O O O Si Si O O Si O O Si O O Si O O O O O O O Si O O O Si O O O Hf O O O O O Hf O O Hf O O Hf O O O Hf O O O Hf O O O Hf O Hf O O O O O O O O O O O Hf O O Hf Hf Hf O O Hf O O Hf Hf Hf Hf Hf Hf Hf O O O Hf Hf Hf O O O O O O Hf O O B B O O O La O O O O O B B B B O O La O", "tags": "01001000101100110111010010110011010010011000100000010010000101110110111111221222111211221221211221211122211212222211212222212122211111112111121211111111111111111111", "positions_angstrom": [[7.891, 5.193, 6.516], [9.14, 1.989, 10.833], [6.822, 0.282, 8.245], [1.609, 0.13, 8.196], [2.202, 0.909, 10.257], [0.536, 1.276, 6.074], [8.693, 3.921, 7.18], [8.406, 7.182, 8.217], [3.655, 10.026, 12.037], [0.491, 7.145, 8.109], [8.676, 4.788, 10.254], [7.798, 1.862, 9.987], [2.058, 3.404, 5.566], [9.74, 7.282, 9.156], [9.658, 6.085, 10.257], [7.266, 9.203, 10.167], [4.563, 2.6, 8.454], [2.516, 9.901, 10.841], [1.792, 6.079, 11.829], [7.182, 5.305, 10.54], [5.439, 8.671, 7.949], [10.429, 8.545, 11.586], [3.94, 5.146, 5.427], [1.858, 6.798, 5.836], [2.35, 6.216, 10.306], [4.308, 0.776, 6.126], [5.713, 5.772, 11.057], [1.156, 9.577, 11.696], [6.03, 9.64, 9.099], [7.02, 7.79, 6.043], [6.464, 10.176, 12.392], [5.119, 1.823, 11.964], [7.302, 1.797, 8.512], [10.078, 8.597, 9.99], [4.41, 7.724, 5.681], [0.564, 7.515, 6.513], [7.864, 9.825, 11.591], [9.622, 7.086, 5.885], [4.414, 2.258, 5.377], [4.167, 3.037, 11.433], [4.992, 1.589, 15.26], [1.221, 1.483, 8.998], [6.127, 2.892, 8.552], [3.434, 6.524, 6.163], [4.944, 4.438, 11.526], [3.928, 3.719, 7.5], [5.436, 10.142, 5.768], [4.317, 1.161, 7.717], [8.194, 6.815, 6.636], [3.628, 3.622, 5.911], [8.135, 2.38, 7.228], [2.905, 6.315, 13.034], [0.884, 2.815, 6.495], [3.536, 6.479, 7.773], [10.339, 1.735, 9.777], [1.424, 10.497, 6.574], [8.848, 4.271, 8.74], [2.868, 0.084, 5.838], [5.616, 8.594, 6.332], [9.124, 3.568, 11.265], [0.703, 9.109, 6.255], [8.942, 8.766, 12.23], [2.842, 3.06, 12.294], [5.051, 10.438, 10.084], [10.112, 3.799, 6.406], [3.856, 2.791, 9.866], [3.417, 7.05, 9.373], [1.507, 2.741, 8.011], [4.897, 6.647, 9.949], [8.833, 0.692, 11.777], [5.076, 0.227, 11.704], [2.98, 8.628, 9.798], [0.596, 1.376, 17.253], [-0.337, 0.52, 14.872], [9.309, 0.749, 21.494], [7.562, 10.132, 21.207], [9.069, 3.492, 18.38], [5.81, 9.81, 23.019], [7.56, 7.409, 21.015], [7.557, 2.159, 21.008], [8.979, 4.447, 16.521], [4.143, 6.211, 17.353], [1.099, 4.648, 12.04], [4.058, 8.663, 22.596], [9.35, 6.643, 19.275], [9.293, 1.154, 19.454], [0.558, 8.665, 22.6], [0.558, 4.886, 21.21], [0.645, 3.976, 16.633], [4.058, 10.134, 21.204], [7.558, 3.41, 22.594], [4.861, 5.714, 14.307], [7.559, 4.884, 21.208], [1.066, 6.549, 17.158], [1.816, 10.26, 17.662], [2.31, 2.118, 22.963], [2.313, 7.369, 22.972], [9.749, 8.678, 14.998], [5.809, 5.998, 21.498], [2.273, 0.939, 19.352], [0.682, 7.501, 18.894], [5.952, 3.439, 18.951], [4.056, 4.885, 21.208], [5.805, 7.37, 22.967], [5.808, 2.118, 22.961], [2.344, 6.143, 19.346], [0.739, 2.734, 13.318], [4.055, 7.41, 21.012], [2.672, 8.654, 18.479], [4.056, 2.159, 21.008], [9.305, 2.117, 22.966], [0.558, 10.134, 21.207], [2.308, 0.749, 21.492], [0.555, 7.412, 21.017], [0.223, 9.276, 18.325], [7.486, 2.04, 18.93], [7.56, 8.662, 22.598], [2.399, 4.922, 17.5], [2.307, 9.811, 23.02], [0.555, 2.162, 21.01], [4.057, 3.41, 22.593], [9.31, 9.809, 23.023], [9.306, 7.367, 22.976], [7.418, 7.486, 18.918], [9.308, 6.0, 21.501], [0.326, 2.46, 18.878], [0.557, 3.412, 22.596], [5.81, 0.747, 21.492], [2.307, 6.0, 21.5], [8.062, 7.714, 15.716], [5.771, 8.596, 18.763], [9.162, 3.022, 15.221], [5.733, 1.02, 19.384], [5.731, 4.836, 17.572], [4.178, 7.494, 18.915], [4.04, 2.181, 18.817], [5.808, 4.558, 23.021], [5.894, 6.086, 19.349], [2.667, 5.231, 15.187], [2.128, 3.487, 18.903], [5.883, 6.746, 12.33], [9.308, 4.557, 23.024], [0.645, 2.27, 15.306], [2.306, 4.558, 23.023], [7.413, 6.31, 17.194], [3.481, 5.65, 14.2], [1.544, 3.436, 12.57], [3.671, 0.948, 17.172], [9.32, 6.107, 15.316], [0.596, 7.179, 12.196], [0.941, 7.022, 14.982], [4.06, 3.662, 17.311], [8.099, 8.894, 17.526], [1.327, 9.472, 15.718], [2.598, 1.884, 15.295], [6.661, 7.248, 14.439], [3.782, 1.516, 15.858], [5.789, 6.561, 13.697], [7.626, 10.019, 16.851], [0.07, 9.791, 15.206], [7.025, 3.774, 16.413], [7.567, 0.814, 17.275], [7.174, 1.686, 15.013], [7.315, 9.763, 15.543]]}, "run_times": ["melt and quench of 2 cells with the learned potential PET-MAD, 64 runs (164 atoms): 2,804 to 8,060 s each on 4 vCPUs (AMD EPYC, Intel Xeon).", "r²SCAN relaxation, 128 runs (164 atoms): 140 to 1,223 s each on 16 vCPUs (AMD EPYC, Intel Xeon).", "HSE06 single point, 4 runs (164 atoms): 433 to 554 s each on 16 vCPUs (AMD EPYC)."]}